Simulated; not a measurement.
{"formula": "Nb15W", "space_group": "Cmmm", "property": "optical response and colour of a metal", "method": {"name": "r²SCAN", "program": "dft", "known_error": "In our tests on 21 metals, its reflectance near 633 nm missed the measured one by 4 percentage points in the median, but by 19 to 28 in copper, TiN and AuAl₂, and in an earlier test by 38 in VN."}, "notes": ["The spectrum is that of independent particles, without local fields or spin–orbit coupling. The free electrons' damping isn't calculated, but taken as 0.1 eV. The transitions between bands are smeared by 0.1 eV, and their lifetimes, which would smooth peaks and dips, are left out.", "A reflectance is a flat surface's at normal incidence, and the colour is that of its mirror reflection in daylight. They and ε are means over polarisations. The film is free-standing and has that mean ε, and the sunlight is AM1.5G. The sphere is far smaller than the wavelength, and a value for a range is a mean over photon energy.", "The lowest plasmon is taken as the first energy at which ε₁ rises through zero with an ε₂ under 2, or under 5 if that zero is sharp. The strongest peak of energy loss can lie far higher. Over 8 eV ε₁ often grazes zero, so the plasmon can be many eV wide, and another zero could have counted. Its energy hasn't been tested against measurement."], "structure": {"cell": {"a": 6.582, "b": 9.308, "c": 9.327}, "sites": [["Nb", "2a", 0, 0, 0], ["Nb", "2b", 0.5, 0, 0], ["Nb", "2c", 0.5, 0, 0.5], ["Nb", "4e", 0.25, 0.25, 0], ["Nb", "4f", 0.25, 0.25, 0.5], ["Nb", "8n", 0, 0.2499, 0.2497], ["Nb", "8o", 0.2474, 0, 0.2554], ["W", "2d", 0, 0, 0.5]], "relaxed_in": "r²SCAN", "starting_structure": "a guess, made by putting other elements into another crystal's structure, and relaxing or resizing it with learned potentials"}, "values": {"unscreened_plasma_energy_of_free_electrons_eV": 7.39, "least_unscreened_plasma_energy_over_polarisations_eV": 6.75, "polarisation_of_plasmon_and_onset": "along a", "lowest_plasmon_eV": 10.56, "interband_onset_eV": null, "reflectance_percent": {"450 nm": 58, "550 nm": 55, "633 nm": 56, "650 nm": 56}, "permittivity_at_633_nm": {"ε1": -2.2, "ε2": 20}, "interband_ε2": {"0.5 eV": 37, "0.75 eV": 12, "1 eV": 9.0, "1.25 eV": 11, "1.5 eV": 15, "2 eV": 19, "3 eV": 19, "5 eV": 23}, "plasmonic_quality_−ε1/ε2_at_633_nm": 0.11, "colour_CIELAB": {"L*": 79, "a*": 1, "b*": -2, "C*": 2}, "sunlight_absorbed_by_an_opaque_piece_percent": 31, "daylight_through_a_10_nm_film_percent": 21, "width_of_hyperbolic_range_eV": 0.0, "absorption_of_a_small_sphere_in_water_um2_per_um3": {"400 to 700 nm": 13, "700 to 1350 nm": 4.7}, "mean_interband_ε2_from_800_to_2500_nm": 14}, "ground_state": {"method": "r²SCAN", "program": "dft", "energy_above_hull_meV_per_atom": 5, "magnetic_order": "none"}, "notes_on_the_results": {"notes": ["The free electrons' plasma energy is 7.39 eV (8.2 along a, 7.2 along b and 6.8 along c). The plasmon is given for light polarised along a, where the crystal conducts best. That polarisation's ε₁ first rises through zero at 3.74 eV, but with an ε₂ of 14 that is too damped to count as a plasmon. The lowest zero that is sharp, or has little loss, is the plasmon at 10.56 eV.", "Up to 8 eV, the mean ε₂ of the transitions between bands has local peaks of 22 at 2.6 eV and 27 at 4.8 eV. For light polarised along a, the ε₂ of the transitions between bands is already over 1 at 0.3 eV, the lowest energy that is looked at, so no onset is given. A clear window, in which it stays under 1 just above the plasmon, is looked for only where the plasmon lies under 5 eV.", "Between 0.5 and 5 eV, a small sphere of it in water absorbs with its most prominent peak at 3.76 eV, where its cross-section for each volume is 26 μm² per μm³ and ε is 0.10 + 14i. The sphere's plasmon needs ε₁ near −3.5 and a small ε₂.", "From 2.36 eV to 2.57 eV, ε₁ is negative for one polarisation and positive for another. But to count as hyperbolic it has to be larger in size than ε₂ in both, and no such range is 0.05 eV wide. Within that stretch it comes nearest at 2.53 eV, where ε is −0.24 + 22i along a, 0.21 + 22i along b and 0.18 + 22i along c."]}, "run_times": {"this_property": ["r²SCAN single point with independent-particle optics (16 atoms, 240 k-points, 120-point k-mesh for the optics, 274 bands, k·p interpolation between the k-points): 62 s on 16 vCPUs (AMD EPYC)."]}}